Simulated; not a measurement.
{"formula": "Pt3Te4", "space_group": "R-3m", "property": "dilute substitutional solute", "of": {"solute": "Cu"}, "method": {"name": "r²SCAN+rVV10 supercell, relaxed in a fixed cell and corrected for its strain", "program": "dft", "known_error": "In pure non-magnetic metals, plain r²SCAN missed 22 measured heats of solution by 0.13 eV on average and up to 0.5, 32 changes of volume by 0.6 Å³ and up to 3.8, with transition metals' the worst, and 18 bindings with a vacancy by 0.07 eV and up to 0.2, and all three heats at saturation were 0.3 to 0.7 eV too high; no compound was checked."}, "notes": ["One atom of Cu took the place of one of Pt or Te in a supercell of 49 atoms that repeats every 10.6 Å, and the atoms were relaxed in the fixed cell. Each of four unlike sites was calculated.", "An element's sites are numbered in the order in which the structure lists them.", "The values leave out spin–orbit coupling."], "structure": {"cell": {"a": 3.996, "c": 35.965}, "sites": [["Pt", "3a", 0, 0, 0], ["Pt", "6c", 0, 0, 0.1464], ["Te", "6c", 0, 0, 0.2949], ["Te", "6c", 0, 0, 0.4459]], "relaxed_in": "r²SCAN+rVV10", "starting_structure": "a measured one from the Crystallography Open Database"}, "values": {"replaces": "Pt", "site": ["Pt", "6c", 0, 0, 0.1464], "heat_of_solution_from_its_element_eV": 0.83, "chemical_potential_of_the_replaced_atom_for_that_heat_from_its_element_eV": -0.25, "heat_of_solution_at_saturation_eV": 0.95, "change_of_volume_Å3_per_solute_atom": -1.7}, "ground_state": {"method": "r²SCAN+rVV10", "program": "dft", "energy_above_hull_meV_per_atom": 0, "magnetic_order": "none"}, "notes_on_the_results": {"notes": ["Its heat of solution on Pt2 is 0.83 eV, counted from fcc Cu (space group Fm-3m). That is for the growth of the host that favours the solute most, with a chemical potential, counted from the element at 0 K, of −0.25 eV for Pt, in equilibrium with solid Pt₂Te₃ from the Materials Project. The heat would be 1.26 eV on Pt1, 1.45 eV on Te1 and 1.64 eV on Te2, in the growth that favours each. So those differences needn't be site preferences. The Cu prefers the site of Pt2 to that of Te1 by 0.75 eV where the host is grown poorest in Pt, and the site of Pt2 to that of Te1 by 0.46 eV where it is poorest in Te. At saturation the heat on Pt2 is 0.95 eV, with chemical potentials, counted from the elements at 0 K, of −0.12 eV for Cu and −0.25 eV for Pt, in equilibrium with solid Pt₂Te₃ from the Materials Project and solid PtCu₃ from the Materials Project. The higher the heat at saturation, the less dissolves.", "With the Cu on Pt2, relaxing moves the nearest atoms: 3 Te by 0.05 Å inwards; 3 Pt by 0.04 Å inwards. The Cu ends 0.07 Å off the site, and as nearest neighbours has 3 Te at 2.59 Å and 3 Pt at 2.66 Å. By the cell's stress and the host's bulk modulus, each atom of Cu would shrink the crystal by 1.7 Å³, or 7% of a mean atom's volume. The Cu has next to no moment.", "On Pt1 the Cu would change the volume by −3.3 Å³, and has 6 Te at 2.69 Å. On Te1 it would change the volume by −7.1 Å³, and has 3 Pt at 2.58 Å. On Te2 it would change the volume by +1.1 Å³, ends 1.13 Å off the site, and has 6 Pt at 2.45 to 2.73 Å and 1 Te at 2.77 Å.", "No site between the atoms was calculated. Each cell was relaxed again after the Cu had been pushed 0.3 Å off its place, so that no symmetry could hold it. That gained no more than 0.02 eV. A lower form may still have been missed. Zero-point motion and the entropy of vibrations are left out."]}, "run_times": {"this_property": ["Choice of a supercell: 4 s on 16 vCPUs (AMD EPYC).", "r²SCAN+rVV10 single point (7 atoms, 1,008 k-points): 28 s on 16 vCPUs (AMD EPYC).", "r²SCAN+rVV10 single point, 10 runs: from 37 s (7 atoms, 1,008 k-points) to 4.7 min (49 atoms, 144 k-points) on 16 vCPUs (AMD EPYC), summing to 23 min.", "r²SCAN+rVV10 relaxation in a fixed cell, 12 runs (49 atoms, 18 k-points): from 34 s (4 steps) to 2.9 min (11 steps) on 16 vCPUs, summing to 16 min.", "Together these used 11 vCPU-hours.", "Its runs, timed or not, include those on the perfect crystal, but not any shared ones behind its elements' energies and its competing phases."]}}